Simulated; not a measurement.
{"formula": "FeSb2S4", "space_group": "Pnma", "property": "electric field gradients and quadrupole couplings", "method": {"name": "r²SCAN", "program": "dft", "known_error": "In our tests on 74 crystals, none a known magnet or with a U, 83 quadrupole couplings lay typically 10% from the measured ones, but small ones can be far off, and in four salts with nearly degenerate d orbitals Fe's Mössbauer splittings were mostly 1.6 to 3 times too large."}, "notes": ["The gradients are for atoms at rest. Vzz is the tensor's principal value of largest size. A coupling is the size of eQVzz/h, for the isotope's tabulated quadrupole moment Q (Stone, IAEA, INDC(NDS)-0833, 2021). A site's number counts its element's sites in the structure's order.", "Spin–orbit coupling is left out, which can move the gradients at and beside Sb. In our tests it moved some heavy elements' by next to nothing, and Bi's in Bi₂Se₃ by over half.", "The gradients are those of the magnetic state, whose order, uneven filling of the orbitals or slight distortion can give a site a gradient or an asymmetry that the structure's symmetry forbids. Where it makes a site's atoms differ, the largest is given. An NQR line leaves out the hyperfine field of that order, which would split it.", "The remaining notes are on the crystal's structure and ground state.", "r²SCAN can choose the wrong magnetic order, or give one to a crystal that really has none."], "caution": "The crystal's structure or ground state is in some doubt; see the notes after the results.", "values": {"sites": {"Fe": {"Vzz_1e21_V_per_m2": 17.1, "asymmetry": 0.02}, "Sb1": {"Vzz_1e21_V_per_m2": -25.9, "asymmetry": 0.16, "Vzz_axis": "at 38° to its shortest bond (to S)", "isotope": "121Sb", "quadrupole_coupling_size_MHz": 340, "highest_NQR_line_MHz": 102}, "Sb2": {"Vzz_1e21_V_per_m2": -21.3, "asymmetry": 0.18, "Vzz_axis": "along c", "isotope": "121Sb", "quadrupole_coupling_size_MHz": 279, "highest_NQR_line_MHz": 83.3}, "S1": {"Vzz_1e21_V_per_m2": -16.1, "asymmetry": 0.28, "isotope": "33S", "quadrupole_coupling_size_MHz": 27.0, "highest_NQR_line_MHz": 13.7}, "S2": {"Vzz_1e21_V_per_m2": 11.6, "asymmetry": 0.39, "isotope": "33S", "quadrupole_coupling_size_MHz": 19.5, "highest_NQR_line_MHz": 10.0}, "S3": {"Vzz_1e21_V_per_m2": -9.7, "asymmetry": 0.02, "isotope": "33S", "quadrupole_coupling_size_MHz": 16.3, "highest_NQR_line_MHz": 8.14}, "S4": {"Vzz_1e21_V_per_m2": 7.36, "asymmetry": 0.28, "isotope": "33S", "quadrupole_coupling_size_MHz": 12.4, "highest_NQR_line_MHz": 6.26}}}, "structure": {"cell": {"a": 11.589, "b": 3.753, "c": 14.387}, "sites": [["Fe", "4c", 0.1818, 0.25, 0.1656], ["Sb", "4c", 0.0386, 0.25, 0.6183], ["Sb", "4c", 0.3576, 0.25, 0.4392], ["S", "4c", 0.0737, 0.25, 0.3077], ["S", "4c", 0.201, 0.25, 0.7257], ["S", "4c", 0.2711, 0.25, 0.0081], ["S", "4c", 0.4506, 0.25, 0.5951]], "relaxed_in": "r²SCAN", "starting_structure": "a measured one from the Crystallography Open Database"}, "ground_state": {"method": "r²SCAN", "program": "dft", "energy_above_hull_meV_per_atom": 37, "magnetic_order": "antiferromagnetic"}, "notes_on_the_results": {"notes": ["By Löwdin's projections, Sb1's p orbital along the axis of Vzz holds 0.99 electrons, and the two across it 0.75 each on average; Sb2's p orbital along the axis of Vzz holds 0.89 electrons, and the two across it 0.73 each on average. These counts move charge from anions to cations, so they compare only between sites with like neighbours, and to about 0.03 electron. In our tests such counts followed large changes of a gradient, but not always those of about 10%.", "The remaining notes are on the crystal's structure and ground state.", "Without a U, the gap in r²SCAN of a compound with moments on an open d shell can be several times too narrow."]}, "run_times": {"this_property": ["r²SCAN single point with electric field gradients (56 atoms, 36 k-points, spin-polarised): 1.9 min on 16 vCPUs (AMD EPYC).", "r²SCAN single point (56 atoms, 36 k-points, spin-polarised): 3.0 min on 16 vCPUs (AMD EPYC).", "Together these used 79 vCPU-minutes."]}}